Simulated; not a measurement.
{"formula": "NaAg2SbBr8", "space_group": "P2/m", "property": "Mössbauer parameters", "of": {"nucleus": "121Sb"}, "method": {"name": "r²SCAN+rVV10", "program": "dft", "known_error": "In our tests its isomer shifts missed 16 measured ones by 0.5 mm/s on average, and its quadrupole couplings missed 83 measured ones of various elements, three of them Sb's, by 10% in the median."}, "notes": ["The parameters are for atoms at rest. Velocities are for the γ ray of 37.13 keV. The coupling is eQVzz, for the ground level's tabulated quadrupole moment Q of −543 mb (Stone, IAEA, INDC(NDS)-0833, 2021).", "The hyperfine field rests on the calculated magnetic order, leaves out its orbital and dipolar parts, and isn't given as a value. At Sb in Pd₂MnSb it was 15% too large (Phys. Rev. C 13, OSTI 7362589).", "The isomer shift is against InSb, from the density at the nucleus by a straight line that is fitted to the measured shifts of 16 sites. In our tests that line put InSb itself at +0.47 mm/s, and not at zero. How well it ranks similar crystals hasn't been tested.", "Spin–orbit coupling is left out, which can move the gradients at and beside Sb. In our tests it moved some heavy elements' by next to nothing, and Bi's in Bi₂Se₃ by over half.", "The gradients are those of the magnetic state, whose order, uneven filling of the orbitals or slight distortion can give a site a gradient or an asymmetry that the structure's symmetry forbids.", "The remaining notes are on the crystal's structure and ground state.", "Without a U, r²SCAN+rVV10 can turn an insulating oxide or halide with moments into a metal.", "r²SCAN+rVV10 can give a metal moments that are too large, or that the real one lacks, and can choose the wrong order."], "caution": "The crystal's structure or ground state is in some doubt; see the notes after the results.", "structure": {"cell": {"a": 6.376, "b": 8.076, "c": 6.756, "beta": 92.45}, "sites": [["Na", "1a", 0, 0, 0], ["Ag", "2l", 0.5, 0.246, 0.5], ["Sb", "1b", 0, 0.5, 0], ["Br", "2m", 0.2634, 0, 0.3504], ["Br", "2n", 0.2607, 0.5, 0.3341], ["Br", "4o", 0.2395, 0.2695, 0.8383]], "relaxed_in": "r²SCAN+rVV10", "starting_structure": "a calculated one from the Alexandria database"}, "values": {"sites": {"Sb": {"isomer_shift_mm_per_s": -3.91, "quadrupole_coupling_mm_per_s": -3.13, "Vzz_1e21_V_per_m2": 7.15, "asymmetry": 0.37, "Vzz_axis": "towards a neighbouring Br", "contact_hyperfine_field_T": null}}}, "ground_state": {"method": "r²SCAN+rVV10", "program": "dft", "energy_above_hull_meV_per_atom": 52, "magnetic_order": "ferromagnetic", "kind_of_order_is_decided_in_this_method": false}, "notes_on_the_results": {"notes": ["At Sb the calculation gives a contact hyperfine field of +6.9 T, counted as positive along the crystal's net spin moment.", "By Löwdin's projections, Sb's valence shell holds 1.71 s and 2.25 p electrons, of which the p orbital along the axis of Vzz holds 0.74 electrons, and the two across it 0.76 each on average. These counts move charge from anions to cations, so they compare only between sites with like neighbours, and to about 0.03 electron. In our tests an imbalance of under 0.2 electron followed the gradient poorly. In a few test crystals an s electron was worth about −19 mm/s of shift, and a p electron +1.", "The remaining notes are on the crystal's structure and ground state.", "The magnetic order is undecided, since a rougher run with opposed spins, which are slight within the atomic spheres, ended near or below parallel spins and wasn't followed up."]}, "run_times": {"this_property": ["r²SCAN+rVV10 single point with electric field gradients, 2 runs (12 atoms, spin-polarised): 76 s (240 k-points) and 94 s (550 k-points) on 16 vCPUs (Intel Xeon).", "r²SCAN+rVV10 single point (12 atoms, 240 k-points, spin-polarised): 84 s on 16 vCPUs (Intel Xeon).", "Together these used 68 vCPU-minutes."]}}